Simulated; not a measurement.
{"formula": "Ba2Bi3Sb2", "space_group": "C2/m", "property": "Mössbauer parameters", "of": {"nucleus": "121Sb"}, "method": {"name": "r²SCAN+rVV10", "program": "dft", "known_error": "In our tests its isomer shifts missed 16 measured ones by 0.5 mm/s on average, and its quadrupole couplings missed 83 measured ones of various elements, three of them Sb's, by 10% in the median."}, "notes": ["The parameters are for atoms at rest. Velocities are for the γ ray of 37.13 keV. The coupling is eQVzz, for the ground level's tabulated quadrupole moment Q of −543 mb (Stone, IAEA, INDC(NDS)-0833, 2021).", "The isomer shift is against InSb, from the density at the nucleus by a straight line that is fitted to the measured shifts of 16 sites. In our tests that line put InSb itself at +0.47 mm/s, and not at zero. How well it ranks similar crystals hasn't been tested.", "Spin–orbit coupling is left out, which can move the gradients at and beside Bi and Sb. In our tests it moved some heavy elements' by next to nothing, and Bi's in Bi₂Se₃ by over half.", "Where the asymmetry is near 1, the signs and Vzz's axis say little."], "values": {"sites": {"Sb": {"isomer_shift_mm_per_s": -1.66, "quadrupole_coupling_mm_per_s": 10.36, "Vzz_1e21_V_per_m2": -23.6, "asymmetry": 0.88, "Vzz_axis": "at 66° to its shortest bond (to Bi)"}}}, "structure": {"cell": {"a": 12.408, "b": 5.464, "c": 7.546, "beta": 98.99}, "sites": [["Ba", "4i", 0.3708, 0, 0.2119], ["Bi", "2a", 0, 0, 0], ["Bi", "4i", 0.118, 0, 0.4205], ["Sb", "4i", 0.3349, 0, 0.7298]], "relaxed_in": "r²SCAN+rVV10", "starting_structure": "a calculated one from the Alexandria database"}, "ground_state": {"method": "r²SCAN+rVV10", "program": "dft", "energy_above_hull_meV_per_atom": 104, "magnetic_order": "none"}, "notes_on_the_results": {"notes": ["By Löwdin's projections, Sb's valence shell holds 1.70 s and 3.45 p electrons, of which the p orbital along the axis of Vzz holds 1.34 electrons, and the two across it 1.05 each on average. These counts move charge from anions to cations, so they compare only between sites with like neighbours, and to about 0.03 electron. In our tests such counts followed large changes of a gradient, but not always those of about 10%. In a few test crystals an s electron was worth about −19 mm/s of shift, and a p electron +1."]}, "run_times": {"this_property": ["r²SCAN+rVV10 single point with electric field gradients, 2 runs (7 atoms): 24 s (900 k-points) and 41 s (1,728 k-points) on 16 vCPUs (Intel Xeon).", "r²SCAN+rVV10 single point (7 atoms, 384 k-points): 12 s on 16 vCPUs (AMD EPYC).", "Together these used 21 vCPU-minutes."]}}